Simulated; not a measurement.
{"formula": "Sr2TaNiS5", "space_group": "P2_1", "property": "Bader charges", "method": {"name": "r²SCAN, with Bader's analysis of the density", "program": "our DFT code", "known_error": "In our tests on over 100 crystals, our DFT code's and VASP's mean charges of an element differed by 0.01 e in the median, and by about 0.3 e at most, in perchlorates, where our DFT code's match a calculation with all the electrons."}, "notes": ["Sites are numbered by element in the order of the structure's list, and are given only where an element's atoms differ by 0.05 e or more.", "A Bader charge is not an oxidation state: in a salt it's usually smaller, and in an alloy it also counts how the atoms share the space.", "Our own script averages the atoms' charges, and gives any maximum of the density on a bond between two like atoms of a non-metal or metalloid to those atoms.", "The values leave out spin–orbit coupling.", "The remaining notes are on the crystal's structure and ground state.", "r²SCAN's large moments can open a gap in a chalcogenide or pnictide of Fe, Co or Ni that is really a metal, as FeSe is, though a real gap may also be over twice as wide.", "r²SCAN can choose the wrong magnetic order, or give one to a crystal that really has none."], "caution": "The crystal's structure or ground state is in some doubt; see the notes after the results.", "structure": {"cell": {"a": 7.472, "b": 12.052, "c": 8.787, "beta": 102.24}, "sites": [["Sr", "2a", 0.055, 0, 0.2265], ["Sr", "2a", 0.0639, 0.6374, 0.2394], ["Sr", "2a", 0.4401, 0.502, 0.7626], ["Sr", "2a", 0.4429, 0.1356, 0.7542], ["Ni", "2a", 0.2088, 0.7569, 0.8307], ["Ni", "2a", 0.2946, 0.2541, 0.1328], ["Ta", "2a", 0.0779, 0.3343, 0.3878], ["Ta", "2a", 0.396, 0.8302, 0.6152], ["S", "2a", 0.027, 0.3527, 0.1122], ["S", "2a", 0.1447, 0.977, 0.5802], ["S", "2a", 0.1501, 0.687, 0.5946], ["S", "2a", 0.1709, 0.3206, 0.6807], ["S", "2a", 0.2487, 0.6048, 0.9848], ["S", "2a", 0.253, 0.0949, 0.0068], ["S", "2a", 0.3307, 0.8235, 0.3213], ["S", "2a", 0.3456, 0.1921, 0.3832], ["S", "2a", 0.3499, 0.47, 0.4105], ["S", "2a", 0.4632, 0.861, 0.888]], "relaxed_in": "r²SCAN", "starting_structure": "a calculated one from the Alexandria database"}, "values": {"mean_charges_e": {"Sr": 1.53, "Ni": 0.54, "Ta": 2.08, "S": -1.13}, "charges_of_unlike_sites_e": {"Ni1": 0.39, "Ni2": 0.68, "S1": -0.89, "S2": -1.17, "S3": -1.09, "S4": -1.29, "S5": -1.22, "S6": -1.18, "S7": -1.29, "S8": -1.12, "S9": -1.21, "S10": -0.89}, "mean_basin_volumes_Å3": {"Sr": 18.0, "Ni": 12.2, "Ta": 12.6, "S": 26.5}}, "ground_state": {"method": "r²SCAN", "program": "our DFT code", "energy_above_hull_meV_per_atom": 82, "magnetic_order": "antiferromagnetic"}, "notes_on_the_results": {"notes": ["The remaining notes are on the crystal's structure and ground state.", "The crystal's relaxation began in space group Cmc2_1 with 18 atoms in the primitive cell, and didn't keep that symmetry.", "The pattern of the opposed spins is in doubt, since the order that was lowest in rougher runs seems to lack a change of structure by which the ground state gained.", "Against the structure on which the magnetic orders were first compared, the lowest one's relaxation shifts atoms by up to 0.20 Å."]}, "run_times": {"this_property": ["Our DFT code, r²SCAN single point with Bader charges (72 atoms, 80 k-points, spin-polarised): 1.8 h on 16 vCPUs (Intel Xeon)."]}}